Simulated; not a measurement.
{"formula": "LaGeSi", "space_group": "I-4m2", "property": "orbital make-up of the electronic states", "method": {"name": "r²SCAN, with Löwdin's projections of the states", "program": "our DFT code", "known_error": "In our tests on 61 crystals, our DFT code and VASP agreed within 0.05 eV on a centre and 1 point on a share nine times in ten, but another choice of orbitals often changes a share by 10 to 60% of itself, and typically moves a centre by 0.1 eV, or by 0.3 for an early metal's d and 0.7 for a metal's p."}, "notes": ["Our DFT code projects the states on free atoms' orbitals, made orthogonal by Löwdin's method, and our own script averages over energy, so counts and shares are approximate.", "A shell's centre is the mean energy of the middle 80% of its filled states, over all its element's atoms, and its marks are the means around their 10% and 90% points. Its count includes its share of the bonds, so a formally empty shell has one too.", "Energies are from the Fermi level, and states are counted down to −12 eV, or −17 for La 5d, Ge 4s, Ge 4p and Si 3p. A shell may have gaps between its marks, so its centre is a mean and needn't be a level. Weight in a distant band can pull a mark far out, and the centre too.", "Densities of states are of both spins, and are converged to about 5%, except beside narrow peaks and in dips. Those at the Fermi level are averaged over about 0.1 eV, so beside a steep edge they take in its tail.", "The rest of the states lies in shells that aren't named, such as most elements' outer s, or in no orbital, as between the atoms. Most metals' empty p shells aren't projected on, so their neighbours' counts and shares take in part of that weight.", "The d shell of La is wide enough to take in part of the neighbours' states, so its weight in the filled states and at the Fermi level can be too high.", "The f shell of La is empty in the free atom, so its count is mixed in from other states, and its weight in the filled states and at the Fermi level depends much on the projection."], "caution": "The crystal's structure or ground state is in some doubt; see the notes after the results.", "structure": {"cell": {"a": 4.318, "c": 14.782}, "sites": [["La", "2a", 0, 0, 0], ["La", "2c", 0, 0.5, 0.25], ["Ge", "4e", 0, 0, 0.4127], ["Si", "4f", 0, 0.5, 0.6704]], "relaxed_in": "r²SCAN", "starting_structure": "a calculated one from the Open Quantum Materials Database"}, "values": {"filled_shells": {"La 5d": {"electrons_per_atom": 2.2, "centre_eV": -2.59, "lower_mark_eV": -8.4, "upper_mark_eV": -0.4}, "La 4f": {"electrons_per_atom": 0.2, "centre_eV": -1.49, "lower_mark_eV": -5.7, "upper_mark_eV": -0.1}, "Ge 4s": {"electrons_per_atom": 1.4, "centre_eV": -8.72, "lower_mark_eV": -11.0, "upper_mark_eV": -1.9}, "Ge 4p": {"electrons_per_atom": 2.7, "centre_eV": -3.43, "lower_mark_eV": -7.7, "upper_mark_eV": -1.1}, "Si 3p": {"electrons_per_atom": 2.7, "centre_eV": -3.6, "lower_mark_eV": -8.2, "upper_mark_eV": -1.2}}, "states_at_the_fermi_level_per_eV_per_atom": 0.51, "mean_states_per_eV_per_atom_in_ranges_from_the_fermi_level": {"−1.5 to 0 eV": 0.39, "−0.3 to 0 eV": 0.51, "0 to 0.3 eV": 0.43, "0 to 1.5 eV": 0.6}, "shares_at_the_fermi_level_percent": {"La 5d": 33, "Ge 4p": 19, "Si 3p": 18, "La 4f": 10, "Ge 4s": 10, "the rest": 11}, "states_at_the_fermi_level_per_eV_per_atom_of_its_element": {"La 5d": 0.5, "La 4f": 0.16, "Ge 4s": 0.15, "Ge 4p": 0.29, "Si 3p": 0.28}}, "ground_state": {"method": "r²SCAN", "program": "our DFT code", "energy_above_hull_meV_per_atom": 27, "magnetic_order": "none"}, "notes_on_the_results": {"notes": ["Within 1.5 eV of the Fermi level the density of states, per eV and atom and averaged over about 0.1 eV, is highest (0.78) at +0.95 eV. Within 1.5 eV of the Fermi level it is lowest (0.29) at −0.95 eV.", "The remaining notes are on the crystal's structure and ground state.", "Another structure of this formula, one from OQMD in space group Imma, lies 10 meV per atom below the crystal."]}, "run_times": {"this_property": ["Our DFT code, r²SCAN single point with density of states (6 atoms, 9×9×9 k-mesh, 16×16×16 k-mesh for the density of states): 18 s on 16 vCPUs (AMD EPYC)."]}}